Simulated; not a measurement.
{"formula": "LiCu2MnCl6", "space_group": "C2/c", "property": "magnetic ground state among collinear orders", "method": {"name": "r²SCAN+U (U = 1.7 eV on Mn)", "program": "dft", "known_error": "On oxides and halides with a U in our tests, it told rightly whether a magnet has a net moment or is an antiferromagnet in 158 of 184, missed measured ordered moments by 0.3 μB on average, and gave an order to 10 of 11 that really have none. Its competing phases and elements may have used any of our builds. Put on one zero, their energies agreed within 0.13 meV per atom in nine of ten, but about one magnetic run in fifty ended in another state."}, "notes": ["The moments are spins alone, and a site's is that within a sphere whose radius is about 0.4 of its atom's shortest bond.", "A label such as Cl1 counts that element's sites, in the structure's order.", "The polarisation is averaged over about 0.1 eV.", "r²SCAN binds monovalent Cu in halides too weakly against divalent Cu and the metal, by 0.3 to 0.5 eV for each Cu atom in our tests against measurement. So it makes the real CuCl, CuBr and CuI unstable, and halides with less Cu too stable."], "caution": "Some of these results are doubtful; see the notes after them.", "structure": {"cell": {"a": 12.041, "b": 11.309, "c": 6.321, "beta": 102.02}, "sites": [["Li", "4e", 0, 0.2415, 0.25], ["Cu", "8f", 0.1682, 0.0844, 0.7908], ["Mn", "4e", 0, 0.5915, 0.25], ["Cl", "8f", 0.1186, 0.4195, 0.132], ["Cl", "8f", 0.1233, 0.2577, 0.6225], ["Cl", "8f", 0.1269, 0.0886, 0.1207]], "relaxed_in": "r²SCAN+U (U = 1.7 eV on Mn)", "starting_structure": "a calculated one from the Alexandria database"}, "values": {"magnetic_order": "ferrimagnetic", "kind_of_order_is_decided_in_this_method": false, "net_moment_μB_per_formula_unit": 4.0, "magnetisation_T": 0.22, "site_moments_μB": {"Cu": -0.36, "Mn": 4.47, "Cl1": 0.04, "Cl3": -0.06}, "spin_polarisation_at_fermi_level_percent": 100, "whole_band_gap_of_the_insulating_spin_eV": 3.91, "list_of_orders": [{"order": "the ground state's order (spins opposed in none of the Mn–Mn pairs at 3.78 Å, none of the Cu–Cu pairs at 3.98 Å, all of the Cu–Mn pairs at 4.17 Å and all at 4.42 Å)", "energy_meV_per_magnetic_atom": -4.9}, {"order": "spins opposed in none of the Mn–Mn pairs at 3.78 Å, none of the Cu–Cu pairs at 3.98 Å, all of the Cu–Mn pairs at 4.17 Å and none at 4.42 Å", "energy_meV_per_magnetic_atom": -2.8}, {"order": "spins opposed in none of the Mn–Mn pairs at 3.78 Å, all of the Cu–Cu pairs at 3.98 Å, half of the Cu–Mn pairs at 4.17 Å and half at 4.42 Å", "energy_meV_per_magnetic_atom": -2.0}, {"order": "parallel spins", "energy_meV_per_magnetic_atom": 0}]}, "ground_state": {"method": "r²SCAN+U", "program": "dft", "energy_above_hull_meV_per_atom": 29}, "notes_on_the_results": {"notes": ["By their coarse meshes of k-points, the list's energies can be several meV off.", "The magnetic order is undecided, since the lowest states are too close to rank with confidence. One of them has opposed spins and no net moment, and the values are for another. Spins are parallel out to 3.98 Å, and opposed in all of the Cu–Mn pairs at 4.17 Å and in all at 4.42 Å.", "This is the lowest state found from 20 collinear starts. The list's distances and energies, per Cu or Mn atom, are from rougher runs with fewer k-points, on the structure relaxed from parallel spins. With the full k-points, and relaxed only where that promised a gain, this state lies 4.5 meV per Cu or Mn atom below parallel spins. Relaxing this order promised next to no gain, so its structure is the one to which the parallel start relaxed. The list leaves out further states, from −1.9 up.", "The electrons with a U may settle in several states, and this is the lowest that a search found in this cell.", "It is a half-metal, with its gap in the minority spin.", "The crystal comes out as a metal with its U, which suits insulators: a U favours moments, and an order of charges or orbitals that would open a gap can be missed."]}}